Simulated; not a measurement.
{"formula": "TlICl2", "space_group": "P6_3/mmc", "property": "band gap", "method": {"name": "HSE06, without phonons or spin–orbit coupling, but for the values that name the coupling", "program": "dft", "known_error": "In our tests on 150 semiconductors to which it gave 1 to 4 eV, HSE06 missed the measured gap by 0.3 eV on average, and was up to about 1 eV too narrow in ionic ones."}, "notes": ["The change that spin–orbit coupling makes to the gap is from HSE06 made self-consistent with it.", "In our tests on 16 gaps under 4 eV, HSE06 with the coupling was 0.2 eV narrower than measured on average, and it can be 1 eV narrower in an ionic crystal."], "structure": {"cell": {"a": 4.934, "c": 15.882}, "sites": [["Tl", "2a", 0, 0, 0], ["I", "2c", "1/3", "2/3", 0.25], ["Cl", "4f", "1/3", "2/3", 0.0883]], "relaxed_in": "r²SCAN+rVV10", "starting_structure": "a calculated one from the Alexandria database"}, "values": {"band_gap_eV": 2.99, "gap_type": "indirect", "valence_top_at": "K", "conduction_bottom_at": "M", "least_direct_gap_eV": 3.12, "least_direct_gap_at": "M", "band_gap_with_spin_orbit_eV": 2.88, "least_direct_gap_with_spin_orbit_eV": 2.97}, "ground_state": {"method": "r²SCAN+rVV10", "program": "dft", "energy_above_hull_meV_per_atom": 121, "band_gap_eV": 2.27, "band_gap_with_spin_orbit_eV": 2.07, "magnetic_order": "none"}, "notes_on_the_results": {"notes": ["The remaining notes are on the crystal's structure and ground state.", "Another structure of this formula, one from Alexandria in space group Pnma, lies 57 meV per atom below the crystal."]}, "run_times": {"this_property": ["HSE06 single point with band energies, 2 runs (8 atoms): 11 s (50 k-points, bands at 5 k-points) and 14 s (32 k-points, bands at 1 k-point) on 16 vCPUs.", "HSE06+SOC single point with band energies (8 atoms, 32 k-points, bands at 1 k-point): 46 s on 16 vCPUs (AMD EPYC).", "Together these used 19 vCPU-minutes."]}}